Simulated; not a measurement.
{"formula": "LiSrB3S6", "space_group": "Cc", "property": "Seebeck coefficient against doping and temperature", "of": {"carriers": "electrons"}, "method": {"name": "Boltzmann equation at a constant relaxation time, on HSE06's bands with spin–orbit coupling, as our own script fitted them to its levels and r²SCAN's", "program": "The DFT code and BoltzTraP2 26.3.1", "known_error": "In our only tests with gaps over 1 eV in r²SCAN, on three oxides and TiCoSb, whose gaps reach 2.2 eV, it fell short of all 14 measured coefficients, typically by a third."}, "notes": ["BoltzTraP2 interpolated the bands from 95 k-points that symmetry leaves distinct, and misses further points near the edges by about 2 meV.", "Each mass is that of one parabolic band with as many electrons and the same conductivity or Seebeck coefficient.", "The values without an axis are for grains of all orientations side by side. In so low a symmetry the axes are the conductivity's principal ones, which are found anew at each doping and temperature.", "While one sign of carrier conducts, the coefficient depends on how the relaxation time changes with energy, and not on its length. The second set of values has scattering in proportion to the density of states, which in doped crystals missed measurements by more, nearly always falling short, and sometimes had the wrong sign.", "The highest power factor is sought among the dopings of 10¹⁷ to 10²¹ per cm³ that give the coefficient the carriers' own sign, and leave the Fermi level within 0.5 eV of the gap.", "Doping only moves the Fermi level in the static crystal's bands, which is crude at 10²¹ per cm³. Phonon drag and polarons are left out, and whether the crystal can be so doped or so heated isn't calculated.", "The remaining notes are on the crystal's structure and ground state.", "The gap in r²SCAN is typically 20 to 30% too narrow, by our tests."], "values": {"net_doping_per_cm3": [1e+18, 1e+19, 1e+20, 1e+21], "seebeck_coefficient_microvolt_per_K": {"300 K": [-692, -494, -295, -95], "600 K": [-740, -541, -342, -141], "900 K": [-767, -569, -370, -170]}, "seebeck_coefficient_with_scattering_by_density_of_states_microvolt_per_K": {"300 K": [-650, -452, -256, -72], "600 K": [-727, -529, -331, -138], "900 K": [-770, -572, -374, -180]}, "seebeck_coefficient_by_axis_microvolt_per_K": {"best conducting": {"300 K": [-683, -485, -286, -84], "600 K": [-734, -535, -336, -136], "900 K": [-764, -565, -367, -167]}, "second": {"300 K": [-699, -501, -303, -107], "600 K": [-743, -545, -346, -142], "900 K": [-765, -567, -368, -165]}, "third": {"300 K": [-704, -505, -306, -100], "600 K": [-748, -549, -350, -151], "900 K": [-778, -579, -381, -182]}}, "conductivity_over_relaxation_time_1e18_per_ohm_m_s": {"300 K": [0.0069, 0.069, 0.67, 4.9], "600 K": [0.0037, 0.037, 0.37, 3.0], "900 K": [0.0026, 0.026, 0.25, 2.2]}, "conductivity_over_relaxation_time_by_axis_1e18_per_ohm_m_s": {"best conducting": {"300 K": [0.01, 0.1, 0.99, 6.9], "600 K": [0.0053, 0.053, 0.51, 4.1], "900 K": [0.0036, 0.036, 0.35, 3.0]}, "second": {"300 K": [0.0065, 0.065, 0.64, 5.0], "600 K": [0.0037, 0.037, 0.37, 3.1], "900 K": [0.0026, 0.026, 0.26, 2.2]}, "third": {"300 K": [0.0038, 0.038, 0.37, 2.8], "600 K": [0.0022, 0.022, 0.22, 1.8], "900 K": [0.0016, 0.016, 0.16, 1.4]}}, "fermi_level_above_the_conduction_band_bottom_eV": {"300 K": [-0.16, -0.1, -0.04, 0.03], "600 K": [-0.37, -0.25, -0.13, 0.0], "900 K": [-0.6, -0.42, -0.24, -0.05]}, "conductivity_mass_in_electron_masses": {"300 K": [4.1, 4.1, 4.2, 5.8], "600 K": [7.5, 7.6, 7.7, 9.5], "900 K": [11, 11, 11, 13]}, "seebeck_mass_in_electron_masses": {"300 K": [4.7, 4.6, 4.6, 3.4], "600 K": [3.4, 3.4, 3.3, 2.8], "900 K": [2.8, 2.8, 2.7, 2.4]}, "highest_power_factor_over_relaxation_time_1e10_W_per_m_K2_s": {"300 K": 7.5, "600 K": 6.8, "900 K": 6.5}, "doping_at_that_power_factor_per_cm3": {"300 K": 3e+20, "600 K": 5e+20, "900 K": 7e+20}, "seebeck_coefficient_at_that_power_factor_microvolt_per_K": {"300 K": -196, "600 K": -199, "900 K": -200}, "gap_of_these_bands_eV": 3.92}, "structure": {"cell": {"a": 15.004, "b": 8.747, "c": 7.938, "beta": 116.83}, "sites": [["Li", "4a", 0, 0.1065, 0], ["Sr", "4a", 0.1612, 0.3802, 0.4601], ["B", "4a", 0.2007, 0.0387, 0.8903], ["B", "4a", 0.3268, 0.3201, 0.9063], ["B", "4a", 0.4226, 0.0068, 0.9948], ["S", "4a", 0.0296, 0.392, 0.0381], ["S", "4a", 0.0872, 0.0488, 0.3564], ["S", "4a", 0.2043, 0.246, 0.8622], ["S", "4a", 0.3058, 0.0892, 0.4465], ["S", "4a", 0.3235, 0.4839, 0.343], ["S", "4a", 0.4422, 0.212, -0.0025]], "relaxed_in": "r²SCAN", "starting_structure": "a measured one from the Crystallography Open Database"}, "ground_state": {"method": "r²SCAN", "program": "dft", "energy_above_hull_meV_per_atom": 0, "magnetic_order": "none"}, "notes_on_the_results": {"notes": ["The bands are r²SCAN's, corrected by a fit to HSE06's own levels at 36 k-points. Near the edges the fit misses a point that is left out of it by about 5 meV, on average.", "The bands have a gap of 3.92 eV, against a gap of 3.24 eV in r²SCAN with spin–orbit coupling.", "Within 0.3 eV of their bottom, the conduction bands have minima at a point near k = (0.48, 0.31, −0.25) (4 valleys) and at Γ (one valley, 0.12 eV higher). Here k is in the reciprocal axes of the conventional cell. Valleys with a barrier of under 15 meV between them count as one."]}, "run_times": {"this_property": ["r²SCAN+SOC single point with band energies, 3 runs (22 atoms, 24 k-points): from 27 s (bands at 5 k-points) to 2.5 min (bands at 110 k-points) on 16 vCPUs (AMD EPYC), summing to 3.8 min.", "Gaussian-process model of a hybrid's correction to the bands, 3 runs: 1 to 2 s each on 4 vCPUs (AMD EPYC), summing to 5 s.", "HSE06+SOC single point with band energies, 2 runs (22 atoms, 8 k-points, light settings): 6.0 min (bands at 13 k-points) and 6.8 min (bands at 18 k-points) on 16 vCPUs (AMD EPYC).", "BoltzTraP2, band interpolation and Boltzmann transport (22 atoms, 32 bands, 95 irreducible k-points): 6 s on 4 vCPUs (AMD EPYC).", "BoltzTraP2, band interpolation and search for valleys (22 atoms, 32 bands, 95 irreducible k-points): 2 s on 4 vCPUs (AMD EPYC).", "Together these used 4.5 vCPU-hours."]}}